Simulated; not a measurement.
{"formula": "VCoIr6", "space_group": "P4/mmm", "property": "plasma frequency and Fermi velocity", "method": {"name": "r²SCAN", "program": "The DFT code and BoltzTraP2 26.3.1", "known_error": "In our tests on 28 metals, its plasma frequencies missed the measured ones by 13% in the median and were mostly too high, most of all in the magnets Fe and FeSn, at 1.7 and 2.6 times the measured."}, "notes": ["BoltzTraP2 interpolated the bands from 11835 irreducible k-points. The sums over the Fermi surface are at 300 K, without spin–orbit coupling. The plasma frequency is Drude's, unscreened. All electrons are taken to have one mean free path λ, which isn't calculated. Correlations that make electrons heavier are left out.", "These are the figures of the magnetic order that is given, and can change much with that order.", "The remaining notes are on the crystal's structure and ground state.", "r²SCAN puts the magnetic metals Cr, Fe and Co too low in energy beside many of their compounds, so one that has been made can seem unstable, most of all where that element is among its competing phases.", "r²SCAN can give a metal moments that are too large, or that the real one lacks, and can choose the wrong order."], "structure": {"cell": {"a": 5.372, "c": 3.798}, "sites": [["V", "1a", 0, 0, 0], ["Co", "1c", 0.5, 0.5, 0], ["Ir", "2f", 0, 0.5, 0], ["Ir", "4k", 0.25, 0.25, 0.5]], "relaxed_in": "r²SCAN", "starting_structure": "a calculated one from the Alexandria database"}, "values": {"plasma_frequency_eV": 4.15, "rms_fermi_velocity_1e5_m_per_s": 3.33, "resistivity_times_mean_free_path_1e-16_ohm_m2": 11.1, "lowest_plasma_frequency_eV": 3.96, "highest_plasma_frequency_eV": 4.5, "resistivity_times_mean_free_path_along_best_axis_1e-16_ohm_m2": 8.95, "resistivity_times_mean_free_path_along_worst_axis_1e-16_ohm_m2": 12.6}, "ground_state": {"method": "r²SCAN", "program": "dft", "energy_above_hull_meV_per_atom": 30, "magnetic_order": "antiferromagnetic"}, "notes_on_the_results": {"notes": ["The plasma frequency is 3.96 eV in the ab plane and 4.50 along c, with a root mean square of 4.15. On their own k-mesh, these sums have 0.81 states per eV and atom at the Fermi level.", "The resistivity times λ is 12.6 × 10⁻¹⁶ Ω m² in the ab plane and 8.95 along c, with a harmonic mean of 11.1."]}, "run_times": {"this_property": ["r²SCAN single point with band energies, 57 runs (16 atoms, 8×8×8 k-mesh, spin-polarised): from 32 s (bands at 40 k-points) to 98 s (bands at 395 k-points) on 16 vCPUs, summing to 75 min.", "BoltzTraP2, band interpolation and Boltzmann transport, 5 runs (16 atoms, 24 bands): from 7 s (244 irreducible k-points) to 38 s (1,503 irreducible k-points) on 4 vCPUs (AMD EPYC), summing to 74 s.", "BoltzTraP2, band interpolation and Boltzmann transport, 2 runs (16 atoms, 24 bands): 1.8 min (4,531 irreducible k-points) and 13 min (11,835 irreducible k-points) on 32 vCPUs (AMD EPYC).", "Together these used 28 vCPU-hours."]}}